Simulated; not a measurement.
{"formula": "YSc5Al4", "space_group": "P4/mmm", "property": "orbital make-up of the electronic states", "method": {"name": "r²SCAN, with Löwdin's projections of the states", "program": "our DFT code", "known_error": "In our tests on 61 crystals, our DFT code and VASP agreed within 0.05 eV on a centre and 1 point on a share nine times in ten, but another choice of orbitals often changes a share by 10 to 60% of itself, and typically moves a centre by 0.1 eV, or by 0.3 for an early metal's d and 0.7 for a metal's p."}, "notes": ["Our DFT code projects the states on free atoms' orbitals, made orthogonal by Löwdin's method, and our own script averages over energy, so counts and shares are approximate.", "A shell's centre is the mean energy of the middle 80% of its filled states, over all its element's atoms, and its marks are the means around their 10% and 90% points. Its count includes its share of the bonds, so a formally empty shell has one too.", "Energies are from the Fermi level, and states are counted down to −17 eV. A shell may have gaps between its marks, so its centre is a mean and needn't be a level. Weight in a distant band can pull a mark far out, and the centre too.", "Densities of states are of both spins, and are converged to about 5%, except beside narrow peaks and in dips. Those at the Fermi level are averaged over about 0.1 eV, so beside a steep edge they take in its tail.", "The rest of the states lies in shells that aren't named, such as most elements' outer s, or in no orbital, as between the atoms. Most metals' empty p shells aren't projected on, so their neighbours' counts and shares take in part of that weight.", "The d shells of Y and Sc are wide enough to take in part of the neighbours' states, so their weight in the filled states and at the Fermi level can be too high."], "caution": "The crystal's structure or ground state is in some doubt; see the notes after the results.", "structure": {"cell": {"a": 3.383, "c": 18.494}, "sites": [["Y", "1a", 0, 0, 0], ["Sc", "1d", 0.5, 0.5, 0.5], ["Sc", "2h", 0.5, 0.5, 0.1345], ["Sc", "2h", 0.5, 0.5, 0.3187], ["Al", "2g", 0, 0, 0.2267], ["Al", "2g", 0, 0, 0.4094]], "relaxed_in": "r²SCAN", "starting_structure": "a calculated one from the Alexandria database"}, "values": {"filled_shells": {"Y 4d": {"electrons_per_atom": 2.2, "centre_eV": -0.96, "lower_mark_eV": -2.2, "upper_mark_eV": -0.2}, "Sc 3d": {"electrons_per_atom": 1.9, "centre_eV": -1.65, "lower_mark_eV": -4.5, "upper_mark_eV": -0.3}, "Al 3p": {"electrons_per_atom": 2.4, "centre_eV": -2.64, "lower_mark_eV": -5.7, "upper_mark_eV": -0.9}}, "states_at_the_fermi_level_per_eV_per_atom": 0.61, "mean_states_per_eV_per_atom_in_ranges_from_the_fermi_level": {"−1.5 to 0 eV": 0.65, "−0.3 to 0 eV": 0.51, "0 to 0.3 eV": 0.71, "0 to 1.5 eV": 1.18}, "shares_at_the_fermi_level_percent": {"Sc 3d": 59, "Y 4d": 21, "Al 3p": 10, "the rest": 11}, "states_at_the_fermi_level_per_eV_per_atom_of_its_element": {"Y 4d": 1.26, "Sc 3d": 0.72, "Al 3p": 0.15}}, "ground_state": {"method": "r²SCAN", "program": "our DFT code", "energy_above_hull_meV_per_atom": 55, "magnetic_order": "ferromagnetic", "kind_of_order_is_decided_in_this_method": false}, "notes_on_the_results": {"notes": ["Within 1.5 eV of the Fermi level the density of states, per eV and atom and averaged over about 0.1 eV, is highest (1.54) at +1.45 eV. Within 1.5 eV of the Fermi level it is lowest (0.46) at −0.25 eV.", "The remaining notes are on the crystal's structure and ground state.", "The magnetic order is undecided, since the lowest states are too close to rank with confidence. DFT often gives a metal weak moments that the real one lacks, so this one's may not be real."]}, "run_times": {"this_property": ["Our DFT code, r²SCAN single point with density of states, 2 runs (10 atoms, 1,444-point k-mesh for the density of states, spin-polarised): 39 s (363 k-points) and 49 s (768 k-points) on 16 vCPUs (AMD EPYC)."]}}